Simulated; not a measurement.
{"formula": "La3Hf2N6", "space_group": "I4/mmm", "property": "plasma frequency and Fermi velocity", "method": {"name": "r²SCAN", "program": "The DFT code and BoltzTraP2 26.3.1", "known_error": "In our tests on 28 metals, its plasma frequencies missed the measured ones by 13% in the median and were mostly too high, most of all in the magnets Fe and FeSn, at 1.7 and 2.6 times the measured."}, "notes": ["BoltzTraP2 interpolated the bands from 302 irreducible k-points. The sums over the Fermi surface are at 300 K, without spin–orbit coupling. The plasma frequency is Drude's, unscreened. All electrons are taken to have one mean free path λ, which isn't calculated. Correlations that make electrons heavier are left out.", "These are the figures of the magnetic order that is given, and can change much with that order."], "caution": "The crystal's structure or ground state is in some doubt; see the notes after the results.", "structure": {"cell": {"a": 4.13, "c": 20.652}, "sites": [["La", "2a", 0, 0, 0], ["La", "4e", 0, 0, 0.1852], ["Hf", "4e", 0, 0, 0.3979], ["N", "4e", 0, 0, 0.2992], ["N", "8g", 0, 0.5, 0.0807]], "relaxed_in": "r²SCAN", "starting_structure": "a calculated one from the Alexandria database"}, "values": {"plasma_frequency_eV": 2.07, "rms_fermi_velocity_1e5_m_per_s": 3.24, "resistivity_times_mean_free_path_1e-16_ohm_m2": 41.9, "lowest_plasma_frequency_eV": 0.27, "highest_plasma_frequency_eV": 2.53, "resistivity_times_mean_free_path_along_best_axis_1e-16_ohm_m2": 28.2, "resistivity_times_mean_free_path_along_worst_axis_1e-16_ohm_m2": null, "spin_polarisation_of_current_percent": -97}, "ground_state": {"method": "r²SCAN", "program": "dft", "energy_above_hull_meV_per_atom": 81, "magnetic_order": "ferromagnetic", "kind_of_order_is_decided_in_this_method": false}, "notes_on_the_results": {"notes": ["The plasma frequency is 2.53 eV in the ab plane and 0.27 along c, with a root mean square of 2.07.", "The resistivity times λ is 28.2 × 10⁻¹⁶ Ω m² in the ab plane and 1400 along c, with a harmonic mean of 41.9. A product of over 999 isn't given as a value, since it is only rough, and the k-mesh's noise can make it far too low.", "The mean plasma frequency is 0.26 eV for the majority spin and 2.06 eV for the minority spin, which add in squares. In these sums the two spins have 0.02 and 0.23 states per eV and atom, with root-mean-square velocities of 1.62 and 3.32 × 10⁵ m/s. With one relaxation time, the current's spin polarisation is 97%, in favour of the minority spin.", "The remaining notes are on the crystal's structure and ground state.", "The magnetic order is undecided, since the lowest states are too close to rank with confidence. DFT often gives a metal weak moments that the real one lacks, so this one's may not be real."]}, "run_times": {"this_property": ["r²SCAN single point with band energies, 5 runs (11 atoms, 576 k-points, spin-polarised): from 11 s (bands at 60 k-points) to 30 s (bands at 320 k-points) on 16 vCPUs, summing to 1.7 min.", "BoltzTraP2, band interpolation and Boltzmann transport, 3 runs (11 atoms, 8 bands): from 2 s (60 irreducible k-points) to 3 s (302 irreducible k-points) on 4 vCPUs (AMD EPYC), summing to 8 s.", "Together these used 27 vCPU-minutes."]}}